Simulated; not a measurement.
{"formula": "Ta5Nb2Fe", "space_group": "Pbam", "property": "magnetic ordering temperature, exchange couplings and magnons", "method": {"name": "r²SCAN linear response, with a classical Monte Carlo", "program": "The DFT code and UppASD 6.0.2"}, "notes": ["The spins are turned slightly, with all the electrons free to relax, and the energy is mapped on E = −Σ J e·e over pairs of unit vectors, so a positive J favours parallel spins.", "The Curie–Weiss temperature is much rougher than an ordering temperature, and can have the wrong sign where couplings compete.", "A coupling's neighbours are the number of such pairs that an atom of its first site has, on average.", "An element's sites are numbered as they come in the structure.", "The values leave out spin–orbit coupling.", "The remaining notes are on the crystal's structure and ground state.", "r²SCAN puts the magnetic metals Cr, Fe and Co too low in energy beside many of their compounds, so one that has been made can seem unstable, most of all where that element is among its competing phases.", "r²SCAN can give a metal moments that are too large, or that the real one lacks, and can choose the wrong order."], "caution": "Some of these results are doubtful; see the notes after them.", "structure": {"cell": {"a": 6.482, "b": 13.039, "c": 3.255}, "sites": [["Ta", "2a", 0, 0, 0], ["Ta", "4g", 0.0106, 0.2478, 0], ["Ta", "4h", 0.233, 0.6194, 0.5], ["Nb", "4h", 0.2501, 0.3777, 0.5], ["Fe", "2c", 0, 0.5, 0]], "relaxed_in": "r²SCAN", "starting_structure": "a calculated one from the Alexandria database"}, "values": {"curie_temperature_K": 250, "mean_field_temperature_K": 442, "curie_weiss_temperature_K": 442, "model_keeps_the_order": true, "magnon_bandwidth_meV": 230, "mean_spins_by_hirshfeld_partitioning_μB": {"Fe": 1.71}, "chief_couplings": [{"pair": "Fe–Fe", "distance_Å": 3.26, "neighbours": 2, "J_meV": 38.1}, {"pair": "Fe–Fe", "distance_Å": 6.48, "neighbours": 2, "J_meV": 8.3}, {"pair": "Fe–Fe", "distance_Å": 6.51, "neighbours": 2, "J_meV": 7.9}, {"pair": "Fe–Fe", "distance_Å": 7.28, "neighbours": 4, "J_meV": 1.1}]}, "ground_state": {"method": "r²SCAN", "program": "dft", "energy_above_hull_meV_per_atom": 57, "magnetic_order": "ferrimagnetic", "kind_of_order_is_decided_in_this_method": false}, "notes_on_the_results": {"notes": ["In this calculation it is a metal. The moments on Ta1 (0.14 μB), Ta2 (0.15 μB), Ta3 (0.28 μB) and Nb (0.28 μB) count as induced, and not as spins. Induced moments are by Hirshfeld's partitioning. The spins of Fe are given the atoms' own moments, by Hirshfeld's partitioning, since the DFT code's figure for the moment that turns with each is much smaller, or of the other sign. The magnons depend on that choice, and are rough.", "All of one atom's couplings add up to: Fe +114 meV. The model fades them out between 12 and 24 Å, and each sum is of the faded ones, though the chief couplings are given whole.", "In the model this order is stable against every small turn, so no spiral, canting or other order lies lower.", "The magnons are from linear spin-wave theory without anisotropy, and the stiffness D of ħω = Dq² is 4600 meV Å², the geometric mean of three principal values that run from 2200 to 9700. That is an exchange stiffness A of 2.4 pJ/m. The stiffness is for the crystal's own net moment, which is 0.10 times the sum of the model's spins. With the two so far apart, neither stiffness is given as a value. The higher magnons would be broadened by the electrons' spin flips.", "The response is on a k-mesh of 320 points, with a smearing of 0.1 eV.", "A metal's distant couplings converge slowly. In our test on 142 metals of up to 16 atoms, by the force theorem, a k-mesh 1.5 times as fine, with the couplings faded out by 36 Å, changed the mean-field temperature by a median 1%. It changed those stiffnesses and magnon speeds that we would give as values by a median 3%, and one in ten by over 14%, and it reversed the order's stability against small turns in 9 of the metals."]}, "run_times": {"this_property": ["r²SCAN single point (16 atoms, 48 k-points, spin-polarised, light settings): 37 s on 4 vCPUs (Intel Xeon).", "r²SCAN single point with exchange couplings (16 atoms, 320 k-points, spin-polarised): 16 min on 16 vCPUs (Intel Xeon).", "UppASD, classical Heisenberg Monte Carlo temperature scan with the model's ground state and spin waves (2 spins and 438 couplings per cell, supercells of some thousands of spins): 4.7 min on 2 vCPUs (AMD EPYC).", "Together these used 4.4 vCPU-hours."]}}